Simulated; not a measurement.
{"formula": "La3Au2Sn4", "space_group": "C2/m", "property": "Bader charges", "method": {"name": "r²SCAN, with Bader's analysis of the density", "program": "our DFT code", "known_error": "In our tests on over 100 crystals, our DFT code's and VASP's mean charges of an element differed by 0.01 e in the median, and by about 0.3 e at most, in perchlorates, where our DFT code's match a calculation with all the electrons."}, "notes": ["Sites are numbered by element in the order of the structure's list, and are given only where an element's atoms differ by 0.05 e or more.", "A Bader charge is not an oxidation state: in a salt it's usually smaller, and in an alloy it also counts how the atoms share the space.", "Our own script averages the atoms' charges, and gives any maximum of the density on a bond between two like atoms of a non-metal or metalloid to those atoms.", "Electrons between the atoms, as in an electride, count as an atom's unless the density has a maximum there.", "The values leave out spin–orbit coupling."], "caution": "The crystal's structure or ground state is in some doubt; see the notes after the results.", "values": {"mean_charges_e": {"La": 1.54, "Au": -1.24, "Sn": -0.54}, "charges_of_unlike_sites_e": {"La1": 1.46, "La2": 1.58, "Sn1": -0.48, "Sn2": -0.6}, "mean_basin_volumes_Å3": {"La": 24.4, "Au": 29.6, "Sn": 30.3}}, "structure": {"cell": {"a": 12.025, "b": 4.694, "c": 9.204, "beta": 102.75}, "sites": [["La", "2a", 0, 0, 0], ["La", "4i", 0.3321, 0, 0.3372], ["Au", "4i", 0.3654, 0, 0.6931], ["Sn", "4i", 0.0441, 0, 0.3688], ["Sn", "4i", 0.3031, 0, 0.9576]], "relaxed_in": "r²SCAN", "starting_structure": "a calculated one from the Alexandria database"}, "ground_state": {"method": "r²SCAN", "program": "our DFT code", "energy_above_hull_meV_per_atom": 26, "magnetic_order": "none"}, "notes_on_the_results": {"notes": ["The remaining notes are on the crystal's structure and ground state.", "The crystal's relaxation moved far from the starting structure."]}, "run_times": {"this_property": ["Our DFT code, r²SCAN single point with Bader charges (9 atoms, 384 k-points): 22 s on 16 vCPUs (Intel Xeon)."]}}